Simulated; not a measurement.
{"formula": "Li3ClF2", "space_group": "Immm", "property": "Bader charges", "method": {"name": "r²SCAN, with Bader's analysis of the density", "program": "our DFT code", "known_error": "In our tests on over 100 crystals, our DFT code's and VASP's mean charges of an element differed by 0.01 e in the median, and by about 0.3 e at most, in perchlorates, where our DFT code's match a calculation with all the electrons."}, "notes": ["A Bader charge is not an oxidation state: in a salt it's usually smaller, and in an alloy it also counts how the atoms share the space.", "Our own script averages the atoms' charges, and gives any maximum of the density on a bond between two like atoms of a non-metal or metalloid to those atoms.", "The remaining notes are on the crystal's structure and ground state.", "The gap of a halide in r²SCAN is typically 25 to 35% too narrow, by our tests."], "values": {"mean_charges_e": {"Li": 0.91, "Cl": -0.89, "F": -0.92}, "mean_basin_volumes_Å3": {"Li": 3.1, "Cl": 28.3, "F": 14.6}}, "structure": {"cell": {"a": 3.374, "b": 3.843, "c": 10.316}, "sites": [["Li", "2a", 0, 0, 0], ["Li", "4j", 0.5, 0, 0.2868], ["Cl", "2c", 0.5, 0.5, 0], ["F", "4i", 0, 0, 0.1901]], "relaxed_in": "r²SCAN", "starting_structure": "a calculated one from the Alexandria database"}, "ground_state": {"method": "r²SCAN", "program": "our DFT code", "energy_above_hull_meV_per_atom": 29, "magnetic_order": "none"}, "run_times": {"this_property": ["Our DFT code, r²SCAN single point with Bader charges (6 atoms, 576 k-points): 7 s on 4 vCPUs (Intel Xeon)."]}}